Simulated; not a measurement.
{"formula": "ZnGa3ON3", "space_group": "P1", "property": "point defect", "of": {"defect": "C on O's site", "site": ["O", "1a", 0.1554, 0.8286, 0.4501]}, "method": {"name": "HSE06 supercell at one k-point, with the atoms held where r²SCAN left them after a search in PBEsol, and corrected for its size", "program": "VASP 6.6.1, with our DFT code for the band gap and the permittivities, and pydefect 0.10.1 for the correction"}, "notes": ["VASP then ran HSE06 on six of the defect's structures and on the perfect cell, with the atoms held. Those are the states that were stable in r²SCAN or might become so, and the hybrid hasn't tested any other charge. The valence-band top is the perfect cell's highest level, moved by r²SCAN's step from its k-point to the true top, and the gap of 2.6 eV is HSE06's by our DFT code.", "Each charge's spin was chosen at a k-point that splits degenerate levels, and in PBEsol unless another came close there, so a higher one may be the true one. Only the nearest neighbours are listed, so longer bonds may be left out.", "The remaining notes are on the crystal's structure and ground state.", "The gap of an oxide of Zn, Cd, In or tetravalent Sn in r²SCAN is often half the real one."], "caution": "Some of these results are doubtful; see the notes after them.", "values": {"host_band_gap_eV": 2.61, "stable_charges": [0, -1, -2], "further_charges_may_be_stable": true, "transition_levels": [{"charges": "0/-1", "above_valence_band_eV": 0.71, "below_conduction_band_eV": 1.9}, {"charges": "-1/-2", "above_valence_band_eV": 1.99, "below_conduction_band_eV": 0.62}]}, "structure": {"cell": {"a": 6.395, "b": 6.395, "c": 10.393, "alpha": 90.03, "beta": 90.05, "gamma": 119.99}, "sites": [["Zn", "1a", 0, 0, 0], ["Zn", "1a", 0.1609, 0.8238, 0.2469], ["Zn", "1a", 0.4902, 0.496, 0.4992], ["Zn", "1a", 0.6615, 0.8387, 0.7503], ["Ga", "1a", 0.1494, 0.3239, 0.7559], ["Ga", "1a", 0.1569, 0.3376, 0.2557], ["Ga", "1a", 0.1579, 0.8303, 0.7543], ["Ga", "1a", 0.4832, 0.9973, 0.0055], ["Ga", "1a", 0.4829, 0.487, 0.0044], ["Ga", "1a", 0.5011, 0.0031, 0.5057], ["Ga", "1a", 0.6481, 0.828, 0.2561], ["Ga", "1a", 0.6577, 0.3231, 0.7541], ["Ga", "1a", 0.6584, 0.3285, 0.2543], ["Ga", "1a", 0.983, 0.4841, 0.5039], ["Ga", "1a", 0.985, 0.0023, 0.5061], ["Ga", "1a", 0.9913, 0.4963, 0.0042], ["O", "1a", 0.1554, 0.8286, 0.4501], ["O", "1a", 0.4846, 0.4846, 0.7016], ["O", "1a", 0.6442, 0.8216, 0.9498], ["O", "1a", 0.9831, 1.0011, 0.1995], ["N", "1a", 0.1498, 0.326, 0.4403], ["N", "1a", 0.1599, 0.338, 0.9402], ["N", "1a", 0.16, 0.8228, 0.9407], ["N", "1a", 0.4841, 0.9993, 0.69], ["N", "1a", 0.4898, 0.4957, 0.1915], ["N", "1a", 0.4992, 0.0016, 0.1899], ["N", "1a", 0.6564, 0.3294, 0.9406], ["N", "1a", 0.6594, 0.3262, 0.4404], ["N", "1a", 0.6602, 0.8367, 0.441], ["N", "1a", 0.9837, 0.4865, 0.19], ["N", "1a", 0.9896, 0.4962, 0.6905], ["N", "1a", 0.9998, 0.9996, 0.6908]], "relaxed_in": "r²SCAN", "starting_structure": "a calculated one from the Open Quantum Materials Database"}, "ground_state": {"method": "r²SCAN", "program": "our DFT code", "energy_above_hull_meV_per_atom": 32, "magnetic_order": "none"}, "notes_on_the_results": {"notes": ["Charges from +2 to −2 were calculated, in a supercell of 96 atoms whose images lie 11.1 Å apart. There, at one mean-value k-point, away from Γ, VASP relaxed 20 defect structures with PBEsol, and then, with r²SCAN, the best at each charge that the defect held. A relaxation stops, often at its first step in the second functional, once it is predicted to gain under 4 meV more in the first or 8 meV in the second, and that gain is counted. One that runs out of steps may have up to 50 meV left. The size correction (after Kumagai and Oba) uses a static permittivity of 9.6 to 10.9 by axis. Of three sites it is on the one that is lowest at a charge of −2, by 0.60 and 0.76 eV in PBEsol. Its other charges were started only there, and on another site its levels may differ. Of the four sites that O has, only three were calculated.", "A charge of +1 isn't counted, since its last carriers may belong to the host, and stay near the defect only in so small a cell. But it may be a real state of the defect.", "As the Fermi level rises through the gap, the defect's charge seems to go from +1 to 0, then −1, then −2. (+1/0) isn't settled, and came out 0.03 eV above the valence-band top and 2.58 eV below the conduction-band bottom. (0/−1) lies 0.71 eV above the valence-band top and 1.90 eV below the conduction-band bottom. (−1/−2) lies 1.99 eV above the valence-band top and 0.62 eV below the conduction-band bottom.", "Counting from the valence-band top, the study from r²SCAN's energies, in the same gap, has (0/−1) at 1.05 eV; (−1/−2) at 2.06 eV. Not all of that study's levels are settled.", "At a charge of −2, it has 3 Ga at 1.91 Å and 1 Zn at 1.95 Å, where O had 3 Ga at 1.99 Å and 1 Zn at 2.11 Å. At a charge of −1, with one unpaired electron and 47% of the atoms' spin on one C, it has 3 Ga at 1.95 Å and 1 Zn at 2.07 Å, where O had 3 Ga at 1.99 Å and 1 Zn at 2.11 Å. At a charge of 0, with two unpaired electrons and 34% of the atoms' spin on one C, it has 3 Ga at 1.95 to 1.99 Å and 1 Zn at 2.08 Å, where O had 3 Ga at 1.99 Å and 1 Zn at 2.11 Å. At a charge of +1, with three unpaired electrons, it has 3 Ga at 2.00 Å and 1 Zn at 2.07 Å, where O had 3 Ga at 1.99 Å and 1 Zn at 2.11 Å.", "At a charge of +2, HSE06 leaves a force of 1.3 eV/Å, net of any in the perfect cell, on an atom of a localised state that misses being stable by 0.04 eV, so that state might gain up to some tenths of an eV by relaxing.", "HSE06 often makes so wide a gap too narrow, by a few tenths of an eV or, in the widest, by over 2 eV, so levels may lie further from one edge or both than is given, and one just inside the true gap may be missed."], "on_the_method": {"known_error": "Only two deep acceptors' levels were checked, which were 0.06 and 0.13 eV deeper than measured."}}, "run_times": {"this_property": ["Our DFT code, r²SCAN single point (32 atoms, 32 k-points): 27 s on 4 vCPUs (Intel Xeon 6975P-C).", "Our DFT code, HSE06 single point (32 atoms, 32 k-points): 8.1 min on 16 vCPUs (AMD EPYC).", "Our DFT code, r²SCAN single point with band energies (32 atoms, 60 k-points, bands at 4 k-points): 56 s on 16 vCPUs (Intel Xeon).", "Our DFT code, r²SCAN DFPT Γ-point phonons, permittivity and Born charges with their ground state (32 atoms, 60 k-points, 120-point k-mesh for the density and further k-points of its own for the field's response): 13 min on 16 vCPUs (AMD EPYC).", "pydefect, finite-size charge corrections, 29 runs: 2 to 4 s each on 4 vCPUs, summing to 65 s.", "Its runs, timed or not, include those on the perfect crystal, and the semilocal search for the defect's structures."]}}